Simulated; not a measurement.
{"material": "amorphous SiO₂/largely crystalline HfO₂ with an oxide layer of 75% Ge and 25% Ca", "family": "dipole layers between amorphous silica and largely crystalline hafnia", "design": {"dopant": "Ge", "codopant": "Ca", "share": 25}, "added_cations_1e14_per_cm2": {"Ca": 1.81, "Ge": 5.44}, "method": "Learned potentials made this structure. NEP89 quenched the two films, and PET-MAD relaxed them, and then, with every mass set to 25 u, melted the middle of the stack at 5000 K, held it at 3200 K for 4.5 ps, cooled it to 1400 K in 9 ps and then to 100 K, and relaxed it. r²SCAN at 500 eV (PAW, Γ point, dipole correction) then relaxed it for up to 12 steps, towards 0.12 eV/Å. Atoms tagged 0 stayed where the potentials put them, and those tagged 2 moved as one body. The undoped stacks' and crystalline oxides' values were calculated beforehand in the DFT code, with the same PAW files. A threshold shift is the vacuum step of a blank, which is the same stack with a layer of HfO₂, less this stack's.", "check_against_measurements": "This method missed its check: for six elements, differences between mean shifts were 0.32 V off, where 0.25 was allowed and predicting no change gives 0.44. That supports a large change's direction, and not its size. The other quantities are unchecked. No measured shift was compared for Ca. No measured shift was compared for Ge.", "limits": "There is no silicon channel, gate metal or fixed charge, and the layer was put at the interface by hand. The potentials have no explicit long-range electrostatics. PET-MAD's energies favour large dipoles more than r²SCAN's do, so it probably exaggerates differences between layers. The slab's free faces can set its gap. The melt's height is fixed by an assumed volume for each oxide, which the added thickness mostly repeats.", "note": "This is one small glass. Its step scatters from glass to glass by 0.6 to 1.2 V, depending on the layer, so only the mean of many is a prediction. A state's shares are as the DFT code divides it among the atoms, and another division would give other shares.", "zero_of_the_shifts": "The blank only adds HfO₂ to HfO₂, which should shift nothing, yet its vacuum step lies 0.26 ± 0.05 V from that of the stack with no layer, for an unknown cause. So the zero of these shifts is unsure by about that much, and those from the blank were mostly more negative than the measured ones. This layer's mean shift is negative from the blank and positive from the stack with no layer, so the calculation doesn't show which way it moves a threshold.", "threshold_shift_of_all_cells_V": {"mean": -0.26, "standard_error": 0.087, "cells": 128, "mean_from_the_stack_with_no_layer": 0.005}, "r2SCAN": {"vacuum_step_hafnia_less_silica_eV": 0.042, "slab_gap_eV": 3.499, "highest_filled_state_shares": {"Si": 0.0, "O": 0.95, "Hf": 0.05, "Ca": 0.0, "Ge": 0.0}, "lowest_empty_state_shares": {"Si": 0.03, "O": 0.56, "Hf": 0.19, "Ca": 0.01, "Ge": 0.21}, "threshold_shift_V": -1.283, "largest_force_left_eV_per_angstrom": 0.119, "dopants": {"Ca": {"effective_coordination_number": 5.09, "oxygen_bond_angstrom": 2.4, "share_of_its_oxygens_on_Si": 0.36, "share_of_its_oxygens_on_Hf": 0.55}, "Ge": {"effective_coordination_number": 4.06, "oxygen_bond_angstrom": 1.777, "share_of_its_oxygens_on_Si": 0.48, "share_of_its_oxygens_on_Hf": 0.57}}, "Si_O_Si_bridges": 44, "oxygens_on_one_Si": 10, "O_O_bonds": 0}, "structure_from_the_learned_potentials": {"cell_angstrom": [10.5, 10.5, 29.0], "elements": "Si Si O O O O Si Si O Si Si Si O O Si O O O O O Si Si Si O Si Si O O Si Si O Si O O O O O Si Si O O O O O O O O O O O Si O Si O O O Si O O O Si O O O O O O O O Si Si O O O O O Hf Hf Hf O O O Hf O O O O O Hf O Hf O Hf O O O O Hf O O Hf O Hf Hf Hf O O Hf Hf O Hf O O O O O Hf O O O O O Hf Hf Hf O Hf O Hf O O O O O O Hf O O O O O Hf O Hf O Ca O Ge Ge O Ge O O Ca O O Ge O Ge Ge O O O O O O", "tags": "1110111010001000001010101001111100010000111001100100101001011110011001011121111112121222212121211222122211121122221211122121211222111122222211211111111111111111111111", "positions_angstrom": [[1.936, 9.782, 12.508], [7.959, 1.195, 9.147], [2.001, 5.795, 9.62], [2.651, 1.291, 7.194], [0.374, 9.788, 12.721], [8.569, 1.054, 12.964], [3.904, 7.76, 12.242], [8.625, 1.405, 6.085], [5.413, 10.154, 15.012], [2.862, 2.906, 7.125], [1.826, 6.92, 8.478], [10.411, 3.842, 6.035], [4.294, 6.211, 12.263], [6.499, 3.457, 7.358], [7.624, 4.631, 7.402], [4.256, 3.054, 6.203], [7.015, 5.874, 6.578], [8.949, 10.359, 5.662], [6.339, 9.735, 12.298], [7.37, 8.236, 5.536], [9.141, 1.934, 11.734], [3.783, 0.12, 7.232], [2.583, 4.301, 9.872], [3.461, 9.398, 6.201], [7.304, 8.623, 11.653], [7.291, 8.768, 8.743], [8.755, 1.414, 7.728], [1.316, 4.936, 17.194], [1.2, 3.411, 12.158], [7.451, 3.935, 10.248], [0.097, 2.293, 12.338], [4.89, 4.768, 11.882], [2.096, 7.242, 5.331], [6.136, 8.044, 7.853], [7.091, 1.838, 5.599], [4.867, 3.889, 13.254], [9.135, 4.276, 6.948], [0.604, 6.722, 5.819], [6.324, 7.329, 6.389], [3.176, 3.6, 8.583], [2.482, 2.828, 12.955], [2.355, 10.246, 10.993], [7.025, 2.463, 9.598], [7.843, 4.937, 8.966], [9.776, 2.42, 5.453], [7.235, 8.036, 10.16], [1.707, 8.305, 9.357], [1.421, 3.504, 6.618], [3.222, 7.095, 7.654], [6.864, 7.462, 12.771], [3.409, 7.758, 6.176], [8.639, 8.682, 7.784], [6.183, 8.973, 13.9], [4.869, 7.239, 5.667], [4.08, 8.3, 10.702], [10.0, 7.893, 5.554], [8.78, 8.806, 6.135], [2.3, 8.13, 12.52], [7.026, 10.352, 8.99], [6.296, 4.695, 11.119], [3.572, 3.318, 14.023], [8.905, 5.932, 11.718], [2.777, 0.129, 13.57], [5.224, 0.85, 7.007], [3.758, 9.966, 8.693], [1.352, 3.536, 10.559], [3.797, 4.178, 10.885], [0.204, 5.249, 5.198], [0.657, 6.54, 7.436], [2.996, 9.225, 9.896], [5.748, 2.313, 6.486], [9.074, 1.066, 10.338], [5.982, 2.12, 19.745], [5.416, 5.322, 16.479], [7.944, 2.494, 23.796], [9.917, 5.35, 18.927], [9.947, 7.739, 15.93], [1.499, 4.379, 19.14], [3.391, 5.552, 16.766], [1.178, 6.709, 15.246], [3.411, 4.98, 18.656], [2.694, 5.999, 23.79], [7.562, 8.998, 18.781], [10.385, 2.497, 23.739], [9.462, 7.188, 14.028], [7.946, 5.993, 23.792], [2.687, 9.498, 23.794], [10.339, 7.75, 21.783], [9.09, 7.746, 23.369], [10.164, 9.852, 15.112], [6.503, 9.494, 22.269], [0.385, 0.395, 17.669], [9.091, 0.743, 23.371], [8.687, 2.576, 19.982], [7.616, 4.241, 21.98], [6.223, 7.772, 17.942], [6.269, 9.513, 20.225], [3.837, 0.745, 23.369], [5.09, 0.744, 21.785], [7.619, 0.742, 21.983], [8.284, 4.604, 19.851], [5.09, 7.743, 21.782], [3.838, 7.747, 23.366], [3.84, 4.246, 23.371], [10.324, 1.378, 19.536], [6.034, 0.167, 17.887], [7.766, 9.384, 14.371], [1.254, 5.999, 22.263], [4.991, 8.898, 16.846], [1.436, 6.123, 20.159], [6.504, 5.993, 22.268], [7.618, 7.745, 21.981], [5.09, 4.244, 21.786], [10.341, 0.745, 21.784], [8.794, 7.732, 19.52], [10.386, 5.998, 23.736], [0.198, 7.617, 19.554], [8.583, 0.305, 19.024], [8.493, 1.559, 16.565], [2.368, 7.749, 21.975], [2.369, 0.748, 21.978], [3.007, 0.918, 18.985], [6.503, 2.491, 22.269], [9.713, 4.303, 17.043], [1.251, 9.498, 22.264], [1.285, 2.613, 20.207], [4.842, 0.438, 19.644], [10.382, 9.498, 23.739], [1.254, 2.497, 22.266], [2.692, 2.498, 23.795], [1.01, 4.941, 12.791], [0.708, 8.076, 17.636], [6.748, 5.784, 20.149], [10.264, 4.126, 15.119], [5.128, 9.494, 23.737], [9.091, 4.242, 23.367], [5.134, 2.494, 23.743], [5.136, 5.998, 23.742], [7.939, 9.494, 23.802], [2.368, 4.247, 21.98], [1.04, 9.477, 19.966], [7.42, 1.846, 18.383], [10.34, 4.243, 21.781], [2.161, 9.852, 18.182], [6.138, 7.823, 15.356], [4.781, 6.883, 19.576], [7.256, 5.338, 14.371], [8.164, 6.263, 13.199], [9.168, 9.96, 13.425], [8.529, 6.306, 16.517], [1.06, 5.127, 14.573], [3.204, 10.166, 16.376], [0.052, 2.906, 18.122], [0.116, 7.295, 11.883], [2.808, 4.517, 14.908], [8.692, 9.101, 16.998], [6.783, 6.211, 15.858], [8.491, 3.381, 11.382], [9.48, 0.147, 16.584], [3.812, 0.401, 14.911], [4.607, 8.463, 13.476], [7.846, 3.882, 17.964], [3.964, 9.062, 18.788], [3.613, 7.44, 16.81], [3.971, 2.136, 15.048], [8.86, 8.942, 11.906]]}, "structure_after_r2SCAN": {"cell_angstrom": [10.5, 10.5, 29.0], "elements": "Si Si O O O O Si Si O Si Si Si O O Si O O O O O Si Si Si O Si Si O O Si Si O Si O O O O O Si Si O O O O O O O O O O O Si O Si O O O Si O O O Si O O O O O O O O Si Si O O O O O Hf Hf Hf O O O Hf O O O O O Hf O Hf O Hf O O O O Hf O O Hf O Hf Hf Hf O O Hf Hf O Hf O O O O O Hf O O O O O Hf Hf Hf O Hf O Hf O O O O O O Hf O O O O O Hf O Hf O Ca O Ge Ge O Ge O O Ca O O Ge O Ge Ge O O O O O O", "tags": "1110111010001000001010101001111100010000111001100100101001011110011001011121111112121222212121211222122211121122221211122121211222111122222211211111111111111111111111", "positions_angstrom": [[2.012, 9.736, 12.526], [7.98, 1.18, 9.158], [2.005, 5.779, 9.601], [2.651, 1.291, 7.194], [0.454, 9.744, 12.722], [8.635, 0.985, 12.953], [3.977, 7.72, 12.235], [8.625, 1.405, 6.085], [5.518, 10.07, 15.003], [2.862, 2.906, 7.125], [1.826, 6.92, 8.478], [10.411, 3.842, 6.035], [4.358, 6.173, 12.259], [6.499, 3.457, 7.358], [7.624, 4.631, 7.402], [4.256, 3.054, 6.203], [7.015, 5.874, 6.578], [8.949, 10.359, 5.662], [6.423, 9.656, 12.301], [7.37, 8.236, 5.536], [9.191, 1.883, 11.736], [3.783, 0.12, 7.232], [2.601, 4.294, 9.884], [3.461, 9.398, 6.201], [7.391, 8.549, 11.659], [7.291, 8.768, 8.743], [8.755, 1.414, 7.728], [1.456, 4.845, 17.203], [1.261, 3.358, 12.174], [7.499, 3.919, 10.258], [0.154, 2.237, 12.32], [4.939, 4.729, 11.879], [2.096, 7.242, 5.331], [6.136, 8.044, 7.853], [7.091, 1.838, 5.599], [4.927, 3.82, 13.224], [9.135, 4.276, 6.948], [0.604, 6.722, 5.819], [6.324, 7.329, 6.389], [3.176, 3.6, 8.583], [2.549, 2.754, 12.944], [2.42, 10.222, 11.013], [7.06, 2.459, 9.584], [7.843, 4.937, 8.966], [9.776, 2.42, 5.453], [7.296, 8.015, 10.144], [1.727, 8.301, 9.359], [1.421, 3.504, 6.618], [3.222, 7.095, 7.654], [6.968, 7.381, 12.765], [3.409, 7.758, 6.176], [8.639, 8.682, 7.784], [6.28, 8.887, 13.907], [4.869, 7.239, 5.667], [4.124, 8.261, 10.683], [10.0, 7.893, 5.554], [8.78, 8.806, 6.135], [2.377, 8.09, 12.517], [7.026, 10.352, 8.99], [6.342, 4.664, 11.117], [3.651, 3.234, 14.011], [8.999, 5.868, 11.694], [2.857, 0.063, 13.596], [5.224, 0.85, 7.007], [3.758, 9.966, 8.693], [1.389, 3.507, 10.57], [3.834, 4.183, 10.865], [0.204, 5.249, 5.198], [0.657, 6.54, 7.436], [3.034, 9.203, 9.909], [5.748, 2.313, 6.486], [9.11, 1.032, 10.324], [6.137, 2.025, 19.759], [5.538, 5.24, 16.441], [8.113, 2.391, 23.815], [10.07, 5.251, 18.946], [10.069, 7.672, 15.935], [1.662, 4.273, 19.15], [3.516, 5.471, 16.774], [1.296, 6.633, 15.251], [3.568, 4.871, 18.646], [2.863, 5.895, 23.809], [7.721, 8.9, 18.797], [10.555, 2.394, 23.758], [9.581, 7.132, 14.007], [8.115, 5.889, 23.81], [2.856, 9.394, 23.812], [10.508, 7.646, 21.801], [9.259, 7.642, 23.388], [10.258, 9.785, 15.104], [6.672, 9.39, 22.288], [0.545, 0.292, 17.684], [9.26, 0.64, 23.39], [8.845, 2.472, 19.994], [7.786, 4.137, 21.998], [6.389, 7.685, 17.926], [6.428, 9.414, 20.233], [4.007, 0.642, 23.388], [5.259, 0.641, 21.803], [7.788, 0.638, 22.002], [8.444, 4.507, 19.879], [5.259, 7.64, 21.801], [4.007, 7.643, 23.385], [4.009, 4.143, 23.39], [10.477, 1.277, 19.565], [6.174, 0.072, 17.894], [7.86, 9.306, 14.365], [1.423, 5.895, 22.282], [5.141, 8.817, 16.863], [1.608, 6.017, 20.167], [6.673, 5.889, 22.287], [7.787, 7.642, 22.0], [5.259, 4.141, 21.805], [10.51, 0.642, 21.802], [8.947, 7.641, 19.538], [10.556, 5.894, 23.755], [0.348, 7.505, 19.571], [8.732, 0.215, 19.017], [8.67, 1.507, 16.583], [2.537, 7.646, 21.994], [2.538, 0.645, 21.996], [3.161, 0.813, 18.99], [6.672, 2.388, 22.288], [9.862, 4.176, 17.075], [1.42, 9.395, 22.283], [1.434, 2.514, 20.227], [4.995, 0.342, 19.67], [10.551, 9.395, 23.757], [1.424, 2.394, 22.285], [2.862, 2.394, 23.814], [1.092, 4.878, 12.813], [0.817, 7.976, 17.646], [6.919, 5.692, 20.168], [10.395, 4.022, 15.142], [5.298, 9.39, 23.755], [9.26, 4.139, 23.385], [5.304, 2.39, 23.762], [5.305, 5.894, 23.761], [8.108, 9.391, 23.82], [2.538, 4.144, 21.998], [1.211, 9.357, 19.982], [7.564, 1.757, 18.395], [10.51, 4.14, 21.8], [2.321, 9.736, 18.211], [6.244, 7.737, 15.337], [4.954, 6.784, 19.592], [7.385, 5.256, 14.358], [8.286, 6.195, 13.195], [9.253, 9.895, 13.433], [8.655, 6.239, 16.505], [1.166, 5.048, 14.601], [3.331, 10.07, 16.385], [0.228, 2.8, 18.14], [0.191, 7.258, 11.888], [2.912, 4.432, 14.906], [8.823, 9.037, 17.0], [6.913, 6.134, 15.85], [8.531, 3.325, 11.377], [9.634, 0.079, 16.609], [3.918, 0.312, 14.922], [4.698, 8.398, 13.468], [8.001, 3.797, 17.998], [4.131, 8.97, 18.803], [3.746, 7.354, 16.859], [4.072, 2.051, 15.022], [8.946, 8.887, 11.892]]}, "run_times": ["melt and quench of 2 cells with the learned potential PET-MAD, 64 runs (166 atoms): 2,285 to 4,811 s each on 4 vCPUs (AMD EPYC, Intel Xeon).", "r²SCAN relaxation, 128 runs (166 atoms): 95 to 694 s each on 16 vCPUs (AMD EPYC, Intel Xeon).", "HSE06 single point, 4 runs (166 atoms): 393 to 558 s each on 16 vCPUs (AMD EPYC)."]}